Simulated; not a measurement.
{"material": "amorphous Si₈₄Al₁₀B₆ oxide", "nominal_atomic_percent": {"Al": 3.42, "B": 2.05, "O": 65.75, "Si": 28.77}, "how_its_cells_were_made": "The learned potential PET-MAD-S 1.6 cooled 6 melts of about 101 atoms (starting temperature 4300 to 4500 K) at 120 K/ps, with its pressure corrected to DFT's, to 45% of their starting temperature, and then to 300 K in a few ps. VASP, in r²SCAN+rVV10 without spin, then relaxed each glass's atoms and volume at 0 K. Springs kept the hot anions from pairing. So fast a quench leaves more disorder than a real glass has, and the composition may really crystallise or unmix.", "cell": "Number 6 of 6. One cell's values scatter about the glass's.", "atoms_in_the_cell": {"Al": 3, "B": 3, "O": 67, "Si": 29}, "structure": {"method": "A learned potential's quench, last relaxed in r²SCAN+rVV10 by our DFT code.", "cubic_cell_side_angstrom": 11.504, "positions_angstrom": {"Al": [[7.59, 2.25, 0.26], [2.56, 6.73, 1.62], [3.61, 1.83, 8.49]], "B": [[6.7, 6.55, 1.4], [5.6, 4.04, 7.6], [0.66, 2.08, 5.7]], "O": [[2.27, 6.96, 11.42], [0.09, 4.86, 4.43], [1.43, 3.17, 5.99], [8.44, 3.33, 5.36], [6.71, 5.21, 4.86], [5.25, 9.12, 10.98], [11.04, 9.73, 8.36], [4.9, 0.74, 3.05], [10.23, 5.07, 2.32], [5.01, 10.33, 8.71], [9.19, 4.12, 9.57], [11.05, 10.38, 5.85], [3.41, 5.24, 1.82], [1.06, 6.4, 2.48], [5.68, 7.4, 3.96], [7.62, 7.33, 7.19], [6.1, 11.06, 6.46], [3.26, 7.83, 4.98], [4.23, 1.62, 10.1], [0.3, 4.48, 9.48], [8.27, 7.33, 4.7], [8.49, 0.74, 5.89], [10.18, 6.47, 9.0], [10.72, 3.63, 0.16], [6.02, 3.33, 6.52], [1.32, 6.82, 8.9], [5.98, 10.11, 1.78], [3.99, 0.81, 7.21], [3.64, 9.79, 6.63], [1.36, 2.21, 11.29], [8.68, 1.09, 11.08], [8.3, 3.64, 1.06], [1.89, 10.05, 4.65], [5.82, 5.71, 0.84], [11.33, 11.04, 3.32], [4.66, 9.78, 3.96], [6.36, 2.65, 4.01], [10.78, 2.59, 5.82], [0.92, 3.71, 2.14], [11.5, 5.26, 7.05], [0.75, 8.85, 10.49], [10.95, 2.0, 9.53], [1.91, 2.05, 8.65], [10.13, 8.01, 6.53], [6.89, 1.47, 1.62], [4.76, 3.38, 8.51], [1.02, 0.92, 5.24], [4.28, 4.14, 11.04], [7.03, 11.0, 4.03], [7.44, 6.13, 2.5], [7.71, 10.06, 11.34], [5.52, 7.74, 8.73], [5.95, 5.33, 7.81], [3.16, 8.56, 9.47], [9.33, 5.88, 11.47], [10.2, 10.45, 10.77], [3.57, 7.94, 2.35], [9.64, 1.51, 3.67], [8.21, 9.64, 6.0], [6.96, 7.8, 0.94], [0.98, 11.39, 9.89], [1.25, 8.56, 6.66], [7.57, 6.3, 9.57], [6.58, 2.91, 10.51], [11.16, 1.45, 1.59], [9.31, 11.12, 1.68], [5.02, 3.26, 1.89]], "Si": [[4.68, 10.88, 7.22], [5.79, 2.05, 2.61], [7.03, 6.54, 4.01], [5.04, 2.99, 10.21], [4.73, 8.94, 9.48], [0.28, 5.08, 2.81], [0.12, 5.82, 8.6], [11.24, 9.14, 6.89], [9.02, 5.75, 9.88], [10.62, 3.49, 9.96], [9.24, 1.96, 5.16], [8.55, 8.08, 6.11], [9.48, 4.64, 0.99], [4.28, 8.21, 3.74], [6.64, 6.7, 8.3], [1.91, 7.77, 10.13], [8.94, 11.09, 0.06], [2.53, 9.04, 5.76], [5.64, 10.8, 3.18], [1.01, 1.49, 9.83], [0.42, 2.71, 0.99], [10.3, 0.5, 2.56], [7.44, 10.99, 5.59], [11.48, 10.11, 9.88], [4.62, 4.6, 1.06], [6.84, 3.65, 5.15], [0.57, 10.93, 4.73], [6.48, 9.28, 0.51], [0.2, 4.24, 5.86]]}}, "density": {"method": "The volume that VASP's r²SCAN+rVV10 gave after the learned potential's quench.", "known_error": "It was 4% from the measured density (root mean square) in 45 oxide glasses and dense films.", "g_per_cm3": 2.18}, "thermal_conductivity": {"method": "Calculated by the harmonic theory of Allen and Feldman, in r²SCAN+rVV10 without spin, by our plane-wave PAW DFT code. That relaxed the cell's atoms again at its volume, to 0.003 eV/Å, and found its force constants by perturbation theory, at 500 eV and Γ. They were interpolated to 4×4×4 wavevectors, with the long-ranged forces of the Born charges. A mode's diffusivity sums its couplings to the others by the heat flux, and we gave that sum's delta function a Gaussian's standard deviation of 1.5 meV, which is four spacings of the lower half of the modes. The modes have Bose–Einstein statistics, and the structure is frozen at every temperature. Anharmonicity, the long free paths of sound waves, any electrons' heat and a film's interfaces are left out.", "known_error": "It usually reads low, and it failed its check on films. For about 55 bulk oxide glasses at room temperature, it gave a median 0.8 of the measured value, and 0.65 to 1.1 for eight in ten. About a quarter of those were measured as diffusivities, which we multiplied by our own heat capacities. For 19 oxide and nitride films the median was 0.8 too, but that range was 0.5 to 1.6, and it predicted the changes between one laboratory's films no better than assuming none. In–Zn and In–Ga–Zn oxides read 0.45 to 0.75, and no oxide of Hf or Zr could be checked. Other temperatures are nearly unchecked, and the cold values can be much lower still, as Si₃N₄'s was at 100 K.", "at_300_k_w_per_m_k": 0.993, "along_x_y_and_z_at_300_k_w_per_m_k": [0.873, 1.04, 1.07], "by_temperature_w_per_m_k": {"100 K": 0.517, "150 K": 0.706, "200 K": 0.834, "250 K": 0.925, "300 K": 0.993, "400 K": 1.09, "500 K": 1.15, "600 K": 1.18}}, "dielectric_response": {"method": "Perturbation theory in r²SCAN+rVV10 by our DFT code, on a shifted 2×2×2 mesh, with the ions' part from the harmonic modes at Γ. One soft mode can dominate that part in a cell.", "known_error": "These weren't themselves checked against measurements. In 356 oxide cells both constants were a median 2% above those of a method in VASP, whose static constant erred by about 25% against measured oxides. That one was 1.6 to 1.8 times too high for five of nine films with much La or Zr, and only 0.4 to 0.6 of the four highest measured constants, those of Nb₂O₅, SrTa₂O₆, LaLuO₃ and a bismuth borate.", "electronic_dielectric_constant": 2.15, "static_dielectric_constant": 3.88, "mean_born_charges_e": {"Al": 2.59, "B": 2.19, "O": -1.61, "Si": 3.22}}, "run_times": ["r²SCAN+rVV10 relaxation, perturbation theory with a field and Allen–Feldman sums in our DFT code (102 atoms): 452 s on 16 vCPUs (AMD EPYC)."]}